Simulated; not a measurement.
{"formula": "BaNiIrO6", "space_group": "P312", "property": "effective masses", "method": {"name": "r²SCAN+U without spin–orbit coupling or phonons, as the bare bands' conductivity masses, averaged over each edge's carriers at 300 K", "program": "The DFT code and BoltzTraP2 26.3.1"}, "notes": ["A carrier's mass is the harmonic mean over directions.", "The distance to the next band is the least at one k-point, among the states within 0.1 eV of the edge.", "The masses are averaged over magnetic domains.", "Spin–orbit coupling on its heavy atoms can change the masses markedly.", "The moments are held in their order, which a real crystal may have lost at 300 K. Another order, even of nearly the same energy, can halve or double a heavy mass.", "The magnetic cell is 4 times as large as the crystal's primitive cell. That folds the bands, so the next band can be the same one, brought from another wavevector.", "These masses can depend strongly on the U, and with the same U two codes differed by a quarter in one of our tests. Real carriers in such a crystal may hop as small polarons, which are left out.", "The remaining notes are on the crystal's structure and ground state.", "The magnetic orders were compared without spin–orbit coupling, which is strong on Ir, and can change which is lowest.", "r²SCAN+U can choose the wrong magnetic order, or give one to a crystal that really has none."], "caution": "Some of these results are doubtful; see the notes after them.", "structure": {"cell": {"a": 5.035, "c": 5.815}, "sites": [["Ba", "1a", 0, 0, 0], ["Ni", "1d", "1/3", "2/3", 0.5], ["Ir", "1f", "2/3", "1/3", 0.5], ["O", "6l", 0.3713, -0.0082, 0.6799]], "relaxed_in": "r²SCAN+U (U = 2.4 eV on Ni)", "starting_structure": "a calculated one from the Alexandria database"}, "values": {"electron_mass_mₑ": 14, "electron_masses_by_direction_mₑ": {"in the ab plane": 16, "along c": 11}, "electron_density_of_states_mass_mₑ": 6.8, "effective_density_of_conduction_states_at_300_K_per_cm3": 4.4e+20, "distance_to_the_next_conduction_band_of_its_spin_eV": 0.02, "hole_mass_mₑ": 16, "hole_masses_by_direction_mₑ": {"in the ab plane": 22, "along c": 11}, "hole_density_of_states_mass_mₑ": 14, "effective_density_of_valence_states_at_300_K_per_cm3": 1.3e+21, "distance_to_the_next_valence_band_of_its_spin_eV": 0.0}, "ground_state": {"method": "r²SCAN+U", "program": "dft", "energy_above_hull_meV_per_atom": 64, "magnetic_order": "antiferromagnetic"}, "notes_on_the_results": {"notes": ["The gap of these bands, 0.54 eV, is well under HSE06's, 1.75, but HSE06 can overstate the gaps of such compounds, so either may be the nearer.", "The real crystal may be a metal, without these band edges.", "The remaining notes are on the crystal's structure and ground state.", "In its magnetic order, a distortion shifts atoms by up to 0.01 Å, which is averaged out in the structure that is given.", "The crystal has moments on Ir, which has no U, and in our tests on such compounds the gap in r²SCAN+U was typically a third of HSE06's."], "on_the_method": {"known_error": "We have no test on magnets or on bands as narrow as its electrons' and holes', whose masses depend strongly on the functional and the U, and whose real carriers often hop as small polarons."}}, "run_times": {"this_property": ["r²SCAN+U single point with band energies, 6 runs (36 atoms, 128 k-points, spin-polarised): from 85 s (bands at 1 k-point) to 6.6 min (bands at 320 k-points) on 16 vCPUs (AMD EPYC), summing to 23 min.", "BoltzTraP2, band interpolation and Boltzmann transport (36 atoms, 18 bands, 226 irreducible k-points): 5 s on 4 vCPUs (AMD EPYC).", "Together these used 6.2 vCPU-hours."]}}